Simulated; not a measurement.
{"subject": "2H-MoTe₂ with As on 6.25% of the Te sites (1.6×10²¹ cm⁻³)", "series": ["Dopants on 6.25% of the Te sites of 2H-MoTe₂ (1.6×10²¹ cm⁻³)", "As on Te in 2H-MoTe₂"], "host": {"name": "2H-MoTe₂", "space_group": "P6_3/mmc", "conventional_vectors_ang": {"a": [3.542, 0.0, 0.0], "b": [-1.771, 3.068, 0.0], "c": [0.0, 0.0, 14.181]}, "about": "Its lattice was relaxed beforehand in our DFT code, with r²SCAN+rVV10. It's the bulk layered crystal, and not a monolayer. Where the cell has several layers, only one holds a dopant.", "conduction_edge_at": "0.58 of the way from Γ to K", "valence_edge_at": "Γ"}, "cell": {"about": "One neutral dopant in a periodic cell with the undoped lattice, so the dopants form an ordered array, all of them substitutional, with no pairs, clusters or compensating defects. It doesn't show whether so much can be dissolved, or how much of it would be active in a real sample. In particular, one neutral dopant can't form a negative DX centre by taking another's electron.", "formula": "Mo8Te15As", "nearest_dopants_apart_ang": 7.1, "vectors_ang": [[3.542, -6.135, 0.0], [-3.542, -6.135, 0.0], [0.0, 0.0, -14.181]]}, "structure": {"method": "r²SCAN+rVV10 in VASP 6.6.1 (our patched build), on a k-mesh of 4×4×4, shifted off Γ, with our own optimiser. PBEsol first relaxed 6 starts with no symmetry in a cell of 72 atoms: the dopant on its site, with its neighbours moved out or in, with a bond broken in either of two ways, and shaken. r²SCAN+rVV10 then relaxed the lowest few there, each with the symmetry that it nearly had, and the best once more with no symmetry and a bond stretched. The lowest, and up to three others that might be lower at this concentration, were then relaxed in this cell. A form with less symmetry is taken only if it's lower by about 0.03 eV. In r²SCAN+rVV10, a dopant whose valence differs from the replaced atom's began with a moment, and unless one is given lost it, or was lower without it. A hybrid's own relaxation, which wasn't run, might trap a carrier that this leaves free.", "site": "Te site, beside 3 Mo", "point_group": "3m", "keeps_the_site's_symmetry": true, "dopant's_move_ang": 0.15, "bonds_ang": ["Mo 2.520", "Mo 2.520", "Mo 2.520"], "the_replaced_atom's_bonds_ang": ["Mo 2.722", "Mo 2.722", "Mo 2.722"], "atoms_near_the_dopant_ang": ["As 0.000 0.000 0.000", "Mo 0.000 1.995 1.540", "Mo -1.728 -0.998 1.540", "Mo 1.728 -0.997 1.540", "Te 0.000 0.000 3.402"]}, "lattice_strain": {"method": "r²SCAN+rVV10 in VASP 6.6.1 (our patched build): the doped cell's stress, less the undoped cell's and corrected for the plane waves' cutoff and the forces left on its atoms, over the host's stiffness. This is the strain that would free the cell, to first order, averaged over the dopant's orientations. It includes the free carriers' own effect. The bands below are at the undoped lattice, and the gap's further change is the undoped host's under this strain, in r²SCAN+rVV10.", "known_error": "Against measured lattices, for 17 dopants in Si, Ge, diamond, GaAs, GaSb and two oxides, the median error in the strain over the dopants' density was 0.25 Å³, or 9%, with every sign right, which passed our check. In those oxides, Nb's in SrTiO₃ was 1% too large, and Sn's in In₂O₃ 37% too small. It has no layered host. ", "mean_linear_strain_percent": -0.645, "by_axis_percent": {"across c": -0.035, "along c": -1.866}, "linear_strain_over_the_dopants'_density_ang3": -3.98, "gap's_further_change_eV": -0.097}, "bands": {"method": "Each method is a self-consistent run in VASP 6.6.1 (our patched build) on the structure above, with a Gaussian smearing of 0.08 eV and no spin–orbit coupling. Our own script unfolds its orbitals by projecting them on the host's Bloch states. A doped cell's band edge is where most of the weight of the host's edge state has gone, so the dopant's own states may lie in the gap beyond it. Where the dopant splits degenerate states, an edge or valley is the mean of those that fold onto one k-point of the cell. Changes are from the same cell with no dopant, and an edge's own shift is against the mean potential at the cores of the host's atoms beyond the dopant's neighbours. A share on an atom is that of the weight within all the atoms' spheres. Carriers count as free where over half of their orbital (or 35%, if that gives a whole number of them) lies on the host's few states nearest the edge, or nearly all on its nearest dozen, and the edge itself holds some. Two filled orbitals that share one such state evenly count as one. The plane waves reach 330 eV, with the PAW files As_GW, Mo_sv and Te_GW. Levels are from the doped cell's valence edge, and their ranges are over the k-points that were run. The dopant's own are the states with over a quarter of their weight on it, within the energies that were looked at. For these levels, an edge that isn't well defined is taken as the undoped cell's, aligned by the potential at the cores, or, in a cell with no free carriers or partly filled band, as its lowest empty level, if that is higher.", "known_error": "Which of a dopant's carriers are bound, and its own levels, weren't checked against measurements, and one dopant in a cell can't be a mixture of charge states. Mo on 6.25% of In₂O₃'s In sites has no free electrons here in HSE06, though measured Mo-doped films have 2 to 5×10²⁰ cm⁻³. In our tests on F in ZnO and Al in Si, a cutoff of 620 eV with finer grids moved the meta-GGAs' change of gap, Fermi level and mass by at most 1%. For Al in 54 atoms of Si, a finer k-mesh moved HSE06's by 3%, 1% and under 1%. The array's shape matters. For 147 dopants in two shapes of cell, scaled to one concentration, r²SCAN's change of gap differed by a median of 0.012 eV (28% of it), and for one in ten by over 0.04 eV, or more than its own size.", "HSE06, a screened hybrid": {"k_mesh": "3×3×3, through Γ", "spin": "It was run without spin.", "outcome": "The dopant mixes so strongly with the host's valence band that its holes are neither clearly free nor clearly bound, so they are given no number, Fermi level or mass.", "undoped_gap_eV": 1.181, "conduction_edge": {"shift_eV": 0.083, "weight_kept_percent": 93, "on_the_dopant_percent": 0.6}, "valence_edge": {"note": "It isn't well defined, since the dopant spreads its weight over levels that lie well apart.", "split_between": [{"shift_eV": -0.406, "weight_percent": 38}, {"shift_eV": 0.603, "weight_percent": 57}]}, "next_valleys": [{"band": "conduction", "at": "K", "from_the_edge_when_undoped_eV": 0.175, "change_eV": -0.068}, {"band": "valence", "at": "K", "from_the_edge_when_undoped_eV": 0.054, "change_eV": null}], "valence_band_at_the_level_that_one_hole_for_each_dopant_would_reach": {"slope_over_the_undoped_band's": 1.04, "at_each_pair_of_k_points": [0.96, 1.06, 1.05], "with_only_the_seven_nearest_put_down_to_the_array": 1.02, "with_the_array's_own_slowing": 0.71, "weight_kept_percent": 63, "on_the_dopant_percent": 3.1, "mostly_in_its_shell": "p", "on_the_replaced_atom_when_undoped_percent": 1.1}, "impurity_bands_in_the_gap": [{"mean_eV": 0.16, "range_eV": [-0.04, 0.61], "filled_percent": 50, "on_the_dopant_percent": 11, "on_its_neighbours_percent": 46, "can_hold_electrons": 2}], "energies_looked_at_eV": [-1.0, 2.6]}, "r²SCAN, a meta-GGA": {"k_mesh": "6×6×6, shifted off Γ", "spin": "It was started with a moment, and lost it.", "outcome": "The dopant mixes so strongly with the host's valence band that its holes are neither clearly free nor clearly bound, so they are given no number, Fermi level or mass.", "undoped_gap_eV": 0.878, "conduction_edge": {"shift_eV": 0.075, "weight_kept_percent": 93, "on_the_dopant_percent": 0.5}, "valence_edge": {"note": "It isn't well defined, since the dopant spreads its weight over levels that lie well apart.", "split_between": [{"shift_eV": -0.373, "weight_percent": 35}, {"shift_eV": 0.427, "weight_percent": 60}]}, "next_valleys": [{"band": "conduction", "at": "K", "from_the_edge_when_undoped_eV": 0.139, "change_eV": -0.066}, {"band": "valence", "at": "K", "from_the_edge_when_undoped_eV": 0.071, "change_eV": null}], "impurity_bands_in_the_gap": [{"mean_eV": 0.05, "range_eV": [-0.25, 0.43], "filled_percent": 50, "on_the_dopant_percent": 9, "on_its_neighbours_percent": 48, "can_hold_electrons": 2}], "energies_looked_at_eV": [-1.0, 2.2]}, "TASK, a meta-GGA made for band gaps": {"k_mesh": "6×6×6, shifted off Γ", "spin": "It was started with a moment, and lost it.", "outcome": "The dopant mixes so strongly with the host's valence band that its holes are neither clearly free nor clearly bound, so they are given no number, Fermi level or mass.", "undoped_gap_eV": 1.085, "conduction_edge": {"shift_eV": 0.076, "weight_kept_percent": 92, "on_the_dopant_percent": 0.4, "split_between": [{"shift_eV": 0.059, "weight_percent": 80}, {"shift_eV": 0.17, "weight_percent": 11}]}, "valence_edge": {"note": "It isn't well defined, since the dopant spreads its weight over levels that lie well apart.", "split_between": [{"shift_eV": -0.398, "weight_percent": 34}, {"shift_eV": 0.455, "weight_percent": 59}]}, "next_valleys": [{"band": "conduction", "at": "K", "from_the_edge_when_undoped_eV": 0.027, "change_eV": -0.07}, {"band": "valence", "at": "K", "from_the_edge_when_undoped_eV": 0.038, "change_eV": null}], "impurity_bands_in_the_gap": [{"mean_eV": 0.07, "range_eV": [-0.25, 0.46], "filled_percent": 50, "on_the_dopant_percent": 8, "on_its_neighbours_percent": 51, "can_hold_electrons": 2}], "energies_looked_at_eV": [-1.1, 2.3]}, "LAK, a meta-GGA made for gaps and bonding": {"k_mesh": "6×6×6, shifted off Γ", "spin": "It was started with a moment, and lost it.", "outcome": "The dopant mixes so strongly with the host's valence band that its holes are neither clearly free nor clearly bound, so they are given no number, Fermi level or mass.", "undoped_gap_eV": 0.942, "conduction_edge": {"shift_eV": 0.076, "weight_kept_percent": 93, "on_the_dopant_percent": 0.5}, "valence_edge": {"note": "It isn't well defined, since the dopant spreads its weight over levels that lie well apart.", "split_between": [{"shift_eV": -0.386, "weight_percent": 34}, {"shift_eV": 0.44, "weight_percent": 61}]}, "next_valleys": [{"band": "conduction", "at": "K", "from_the_edge_when_undoped_eV": 0.171, "change_eV": -0.062}, {"band": "valence", "at": "K", "from_the_edge_when_undoped_eV": 0.025, "change_eV": null}], "impurity_bands_in_the_gap": [{"mean_eV": 0.07, "range_eV": [-0.23, 0.44], "filled_percent": 50, "on_the_dopant_percent": 8, "on_its_neighbours_percent": 49, "can_hold_electrons": 2}], "energies_looked_at_eV": [-1.1, 2.3]}}, "run_times": ["PBEsol relaxation of a doped cell in VASP, 8 runs (72 atoms): 880 to 2,990 s each on 8 vCPUs (AMD EPYC, Intel Xeon).", "r²SCAN+rVV10 relaxation of a doped cell in VASP, 2 runs (72 atoms): 2,110 to 7,527 s each on 32 vCPUs (AMD EPYC, Intel Xeon).", "r²SCAN+rVV10 relaxation of a doped cell in VASP (24 atoms): 635 s on 8 vCPUs (Intel Xeon).", "r²SCAN bands of the doped cell in VASP (24 atoms): 401 s on 16 vCPUs (Intel Xeon).", "r²SCAN+rVV10 relaxation of a doped cell in VASP (24 atoms): 257 s on 16 vCPUs (Intel Xeon).", "r²SCAN+rVV10 stress of the doped cell in VASP (24 atoms): 2,752 s on 16 vCPUs (Intel Xeon).", "r²SCAN+rVV10 stress of the undoped cell in VASP (24 atoms): 532 s on 16 vCPUs (AMD EPYC).", "r²SCAN bands of the doped cell in VASP (24 atoms): 568 s on 32 vCPUs (AMD EPYC).", "r²SCAN bands of the undoped cell in VASP (24 atoms): 347 s on 16 vCPUs (AMD EPYC).", "r²SCAN bands of the undoped cell with carriers in a uniform background in VASP (24 atoms): 326 s on 16 vCPUs (Intel Xeon).", "TASK bands of the doped cell in VASP (24 atoms): 489 s on 32 vCPUs (AMD EPYC).", "TASK bands of the undoped cell in VASP (24 atoms): 310 s on 16 vCPUs (Intel Xeon).", "TASK bands of the undoped cell with carriers in a uniform background in VASP (24 atoms): 365 s on 16 vCPUs (Intel Xeon).", "LAK bands of the doped cell in VASP (24 atoms): 700 s on 32 vCPUs (AMD EPYC).", "LAK bands of the undoped cell in VASP (24 atoms): 330 s on 16 vCPUs (Intel Xeon).", "LAK bands of the undoped cell with carriers in a uniform background in VASP (24 atoms): 311 s on 16 vCPUs (Intel Xeon).", "HSE06 bands of the doped cell in VASP (24 atoms): 2,434 s on 32 vCPUs (Intel Xeon).", "HSE06 bands of the undoped cell in VASP (24 atoms): 2,452 s on 32 vCPUs (AMD EPYC).", "HSE06 bands of the undoped cell with carriers in a uniform background in VASP (24 atoms): 2,208 s on 32 vCPUs (AMD EPYC)."]}